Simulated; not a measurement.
{"material": "monolayer SnS₂ on Mg(0001)", "family": "contacts to monolayer semiconductors", "design": {"channel": "SnS2", "contact": "Mg", "face": null}, "system": "monolayer SnS₂ on Mg(0001)", "channel": "SnS₂", "contact": "Mg", "contact_structure": "hcp", "contact_face": "(0001)", "method": "One unstrained sheet on a slab of the contact, relaxed in r²SCAN+rVV10 by our DFT code, with 0.1 eV of Gaussian smearing, from a structure that the learned potential PET-MAD had chosen and relaxed. The free sheet's HSE06 band edges, with spin–orbit shifts from r²SCAN in VASP, are placed by the electrostatic potential at the sheet's innermost atoms. The values are the cells' weighted mean.", "check_against_measurements": {"summary": "Against published spectra of 18 monolayers on clean conductors (such as those of Bruix et al.), hole barriers were 0.20 eV off (root mean square, and 0.64 at worst), and the change from one channel to another 0.13 eV off, while three monolayer transistors' electron barriers (Xing et al. and Liu et al.) were 0.16 to 0.63 eV under the calculated ones. The change from one contact to another is much less sure: in those spectra it was 0.23 eV off, no better than predicting no change (0.20), and in devices, mostly of thicker flakes that were calculated as one sheet, it was 0.34 eV off against 0.42, a gain that rests on one laboratory's series, with only 5 of 14 large calculated changes measured at half their size or more. One more measured contact gave no result, as its relaxation didn't settle. A later comparison, with one spectrum each of MoSSe, WSSe, PtTe₂, phosphorene, arsenene and PbI₂ (such as that of Sakano et al.), was worse: their hole barriers were 0.38 eV off (0.73 for phosphorene), and a change of channel 0.41 eV, against 0.73 for predicting none. Beyond those, only the dichalcogenides of Mo and W, PtSe₂, InSe and GaSe were compared. The other properties, the metallic compounds and most of the other contacts weren't.", "properties": {"electron barrier": {"bar": "missed, with an error of 0.23 eV in a change of contact in spectra, against 0.20 for predicting no change, though it met the bar in devices and, over all the spectra, for a change of channel", "least_change_taken_as_resolved": "0.45 eV"}, "hole barrier": {"bar": "missed, with an error of 0.23 eV in a change of contact in spectra, against 0.20 for predicting no change, though it met the bar in devices and, over all the spectra, for a change of channel", "least_change_taken_as_resolved": "0.45 eV"}}, "failed": {"a barrier's change between two contacts, against spectra": "an error in a change of 0.23 eV, against a bar of 0.40 and 0.20 for predicting no change, though it beat that against devices"}}, "limits": "This is an ideal, clean and static contact to an undoped sheet, unlike a metal that is evaporated straight onto one. The free sheet's edges are moved rigidly, which leaves out the contact's screening of the gap and the mixing of their states. Barriers read from transistors can be far lower. Only pure Fe, Co and Ni have spin, and no charge density wave is looked for, though a contact's free top layer can relax into one. The sheet can shift one thin slab's work function by up to about 0.3 eV.", "caution": "Some of these results are doubtful; see the notes after them.", "definitions": "The electron barrier is the sheet's conduction edge less the Fermi level, and the hole barrier the Fermi level less its valence edge. The spacing is between the two facing planes of atoms. The work of separation parts the two without letting either relax.", "free_sheet": {"structure": "1T", "lattice_A": [3.655, 3.655], "ionisation_energy_eV": 7.399, "electron_affinity_eV": 4.935}, "values": {"electron_barrier_eV": -0.516, "hole_barrier_eV": 2.98, "work_function_of_slab_underside_eV": 3.866, "vacuum_level_change_on_adding_sheet_eV": 0.587, "rigid_work_of_separation_J_per_m2": 9.09, "spacing_between_outer_planes_A": 0.535}, "cells": [{"contact_thickness": "4 planes", "contact_strains": [-0.0026, -0.0026], "area_A2": 34.71, "weight": 0.5, "values": {"electron_barrier_eV": -0.519, "hole_barrier_eV": 2.983, "work_function_of_slab_underside_eV": 3.894, "vacuum_level_change_on_adding_sheet_eV": 0.556, "rigid_work_of_separation_J_per_m2": 9.082, "spacing_between_outer_planes_A": 0.54}, "largest_force_eV_per_A": 0.027, "structure_from_learned_potential": {"cell_A": [[-0.0, 6.331, 0.0], [-5.483, -3.165, 0.0], [0.0, 0.0, 28.576]], "symbols": ["Sn", "S", "S", "Sn", "S", "S", "Sn", "S", "S", "Mg", "Mg", "Mg", "Mg", "Mg", "Mg", "Mg", "Mg", "Mg", "Mg", "Mg", "Mg", "Mg", "Mg", "Mg", "Mg"], "positions_A": [[-7.917, 1.108, 19.959], [-8.032, 3.278, 21.302], [-6.179, 2.172, 16.062], [-4.477, 1.114, 19.947], [-4.371, 3.286, 21.297], [-2.465, 2.289, 16.124], [-6.207, 4.454, 19.936], [-6.194, 6.444, 21.576], [-4.366, 5.359, 16.444], [-0.769, 3.364, 17.5], [-4.24, 1.057, 15.179], [-0.61, 1.177, 15.069], [-2.668, -1.904, 15.015], [-4.569, -1.583, 12.236], [-1.828, 0.0, 12.236], [-4.569, 1.583, 12.236], [-1.828, 3.166, 12.236], [0.0, 3.166, 9.622], [-2.741, 1.583, 9.622], [0.0, 0.0, 9.622], [-2.741, -1.583, 9.622], [-4.569, -1.583, 7.0], [-1.828, 0.0, 7.0], [-4.569, 1.583, 7.0], [-1.828, 3.166, 7.0]]}, "structure_after_dft": {"cell_A": [[-0.0, 6.331, 0.0], [-5.483, -3.165, 0.0], [0.0, 0.0, 28.576]], "symbols": ["Sn", "S", "S", "Sn", "S", "S", "Sn", "S", "S", "Mg", "Mg", "Mg", "Mg", "Mg", "Mg", "Mg", "Mg", "Mg", "Mg", "Mg", "Mg", "Mg", "Mg", "Mg", "Mg"], "positions_A": [[-8.033, 1.049, 19.87], [-8.125, 3.203, 21.26], [-6.117, 2.181, 16.479], [-4.559, 1.063, 19.884], [-4.489, 3.248, 21.239], [-2.322, 2.268, 15.676], [-6.331, 4.409, 19.908], [-6.307, 6.401, 21.53], [-4.277, 5.298, 16.537], [-0.862, 3.103, 17.41], [-4.331, 1.034, 15.284], [-0.366, 0.96, 15.042], [-2.48, -1.714, 15.027], [-4.569, -1.583, 12.274], [-1.828, 0.0, 12.274], [-4.569, 1.583, 12.274], [-1.828, 3.166, 12.274], [0.0, 3.166, 9.646], [-2.741, 1.583, 9.646], [0.0, 0.0, 9.646], [-2.741, -1.583, 9.646], [-4.569, -1.583, 7.015], [-1.828, 0.0, 7.015], [-4.569, 1.583, 7.015], [-1.828, 3.166, 7.015]]}}, {"contact_thickness": "5 planes", "contact_strains": [-0.0026, -0.0026], "area_A2": 34.71, "weight": 0.5, "values": {"electron_barrier_eV": -0.513, "hole_barrier_eV": 2.977, "work_function_of_slab_underside_eV": 3.838, "vacuum_level_change_on_adding_sheet_eV": 0.618, "rigid_work_of_separation_J_per_m2": 9.098, "spacing_between_outer_planes_A": 0.529}, "largest_force_eV_per_A": 0.037, "structure_from_learned_potential": {"cell_A": [[-0.0, 6.331, 0.0], [-5.483, -3.165, 0.0], [0.0, 0.0, 31.093]], "symbols": ["Sn", "S", "S", "Sn", "S", "S", "Sn", "S", "S", "Mg", "Mg", "Mg", "Mg", "Mg", "Mg", "Mg", "Mg", "Mg", "Mg", "Mg", "Mg", "Mg", "Mg", "Mg", "Mg", "Mg", "Mg", "Mg", "Mg"], "positions_A": [[-7.262, 1.91, 22.445], [-7.398, 4.077, 23.8], [-5.468, 2.643, 18.164], [-3.845, 1.912, 22.467], [-3.706, 4.08, 23.802], [-1.836, 2.839, 19.028], [-5.552, 5.254, 22.455], [-5.555, 7.25, 24.093], [-3.672, 5.974, 18.998], [0.012, 4.162, 20.002], [-3.333, 1.608, 17.613], [-0.045, 1.837, 17.77], [-2.117, -1.549, 17.59], [-4.569, -1.583, 14.83], [-1.828, 0.0, 14.83], [-4.569, 1.583, 14.83], [-1.828, 3.166, 14.83], [0.0, 3.166, 12.228], [-2.741, 1.583, 12.228], [0.0, 0.0, 12.228], [-2.741, -1.583, 12.228], [-4.569, -1.583, 9.624], [-1.828, 0.0, 9.624], [-4.569, 1.583, 9.624], [-1.828, 3.166, 9.624], [0.0, 3.166, 7.0], [-2.741, 1.583, 7.0], [0.0, 0.0, 7.0], [-2.741, -1.583, 7.0]]}, "structure_after_dft": {"cell_A": [[-0.0, 6.331, 0.0], [-5.483, -3.165, 0.0], [0.0, 0.0, 31.093]], "symbols": ["Sn", "S", "S", "Sn", "S", "S", "Sn", "S", "S", "Mg", "Mg", "Mg", "Mg", "Mg", "Mg", "Mg", "Mg", "Mg", "Mg", "Mg", "Mg", "Mg", "Mg", "Mg", "Mg", "Mg", "Mg", "Mg", "Mg"], "positions_A": [[-7.244, 1.941, 22.449], [-7.386, 4.102, 23.823], [-5.463, 2.624, 18.257], [-3.831, 1.942, 22.474], [-3.686, 4.106, 23.826], [-1.839, 2.801, 19.084], [-5.535, 5.261, 22.473], [-5.541, 7.274, 24.115], [-3.643, 5.939, 19.063], [0.016, 4.114, 20.0], [-3.338, 1.571, 17.645], [-0.023, 1.814, 17.824], [-2.095, -1.587, 17.618], [-4.569, -1.583, 14.85], [-1.828, 0.0, 14.85], [-4.569, 1.583, 14.85], [-1.828, 3.166, 14.85], [0.0, 3.166, 12.224], [-2.741, 1.583, 12.224], [0.0, 0.0, 12.224], [-2.741, -1.583, 12.224], [-4.569, -1.583, 9.581], [-1.828, 0.0, 9.581], [-4.569, 1.583, 9.581], [-1.828, 3.166, 9.581], [0.0, 3.166, 6.929], [-2.741, 1.583, 6.929], [0.0, 0.0, 6.929], [-2.741, -1.583, 6.929]]}}], "notes_on_the_results": {"notes": ["in the first cell, the contact's top atoms have rearranged, by up to 1.74 Å over the learned potential's relaxation and DFT's, while the slab's underside was held flat, so the barriers and the step in the vacuum level include any change that this makes in the contact", "in the first cell, the learned potential slid the contact's top layer out of its crystal's stacking, and DFT left it 0.6 Å out without trying the crystal's own, so the barriers and the step in the vacuum level include any change that this makes in the contact", "in the first cell, the atoms of the sheet's lowest plane lie from −0.01 to 0.85 Å over the contact's top plane, and the barriers are means over places that differ by up to 0.02 eV", "in the second cell, the contact's top atoms have rearranged, by up to 1.75 Å over the learned potential's relaxation and DFT's, while the slab's underside was held flat, so the barriers and the step in the vacuum level include any change that this makes in the contact", "in the second cell, the learned potential slid the contact's top layer out of its crystal's stacking, and DFT left it 0.7 Å out without trying the crystal's own, so the barriers and the step in the vacuum level include any change that this makes in the contact", "in the second cell, the atoms of the sheet's lowest plane lie from −0.02 to 0.81 Å over the contact's top plane, and the barriers are means over places that differ by up to 0.03 eV", "in the slab's own method the sheet's conduction edge lies at −0.75 eV from the Fermi level, so with 0.1 eV of smearing electrons enter that band and hold the Fermi level there; the electron barrier uses HSE06's edge with its spin–orbit shift, which lies at +0.23 eV from that one", "a bond in the sheet has changed by over 10%, so the barriers only say where the free sheet's edges would lie"]}, "run_times": ["starting structure from the learned potential PET-MAD, 2 runs (25 to 29 atoms): 40 to 44 s each on 16 vCPUs (AMD EPYC).", "r²SCAN+rVV10 relaxation in our DFT code, 2 runs (25 to 29 atoms): 117 to 215 s each on 16 vCPUs (Intel Xeon).", "r²SCAN+rVV10 single point in our DFT code, 2 runs (25 to 29 atoms): 55 to 97 s each on 16 vCPUs (AMD EPYC, Intel Xeon).", "r²SCAN+rVV10 single points on the whole and its two parts in our DFT code, 2 runs (25 to 29 atoms): 51 to 134 s each on 16 vCPUs (AMD EPYC, Intel Xeon)."]}